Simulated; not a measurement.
{"formula": "Dy8Rh5C12", "space_group": "C2/m", "property": "plasma frequency and Fermi velocity", "method": {"name": "r²SCAN", "program": "Our DFT code and BoltzTraP2 26.3.1", "known_error": "In our tests on 28 metals, its plasma frequencies missed the measured ones by 13% in the median and were mostly too high, most of all in the magnets Fe and FeSn, at 1.7 and 2.6 times the measured."}, "notes": ["BoltzTraP2 interpolated the bands from 481 irreducible k-points. The sums over the Fermi surface are at 300 K, without spin–orbit coupling. The plasma frequency is Drude's, unscreened. All electrons are taken to have one mean free path λ, which isn't calculated. Correlations that make electrons heavier are left out.", "The remaining notes are on the crystal's structure and ground state.", "Dy is calculated as trivalent, with its 4f electrons held in the core, so their moment and levels are left out. Its PAW file is pslibrary's, regenerated with an added f projector that was set by agreement with VASP."], "structure": {"cell": {"a": 27.802, "b": 3.542, "c": 7.37, "beta": 93.73}, "sites": [["Dy", "4i", 0.2938, 0, 0.882], ["Dy", "4i", 0.3005, 0, 0.3913], ["Dy", "4i", 0.412, 0, 0.1722], ["Dy", "4i", 0.4532, 0, 0.7068], ["Rh", "2a", 0, 0, 0], ["Rh", "4i", 0.1093, 0, 0.4886], ["Rh", "4i", 0.1165, 0, 0.126], ["C", "4i", 0.0229, 0, 0.7551], ["C", "4i", 0.048, 0, 0.6137], ["C", "4i", 0.159, 0, 0.8788], ["C", "4i", 0.1681, 0, 0.3461], ["C", "4i", 0.2071, 0, 0.8697], ["C", "4i", 0.2161, 0, 0.3667]], "relaxed_in": "r²SCAN", "starting_structure": "a calculated one from the Materials Project"}, "values": {"plasma_frequency_eV": 2.32, "rms_fermi_velocity_1e5_m_per_s": 3.96, "resistivity_times_mean_free_path_1e-16_ohm_m2": 38.5, "lowest_plasma_frequency_eV": 1.64, "highest_plasma_frequency_eV": 2.83, "resistivity_times_mean_free_path_along_best_axis_1e-16_ohm_m2": 27.5, "resistivity_times_mean_free_path_along_worst_axis_1e-16_ohm_m2": 63.5}, "ground_state": {"method": "r²SCAN", "program": "our DFT code", "energy_above_hull_meV_per_atom": 0, "magnetic_order_without_4f_moments": "none"}, "notes_on_the_results": {"notes": ["The plasma frequency is 2.83 eV along b, 2.33 along c and 1.64 normal to the bc plane, with a root mean square of 2.32. On their own k-mesh, these sums have 0.19 states per eV and atom at the Fermi level.", "The resistivity times λ is 27.5 × 10⁻¹⁶ Ω m² along b, 38.8 at 7° from c and 63.5 at 7° from the normal to the bc plane, with a harmonic mean of 38.5."]}, "run_times": {"this_property": ["Our DFT code, r²SCAN single point with band energies, 5 runs (25 atoms, 144 k-points): from 38 s (bands at 64 k-points) to 83 s (bands at 320 k-points) on 16 vCPUs (Intel Xeon), summing to 5.3 min.", "BoltzTraP2, band interpolation and Boltzmann transport, 3 runs (25 atoms, 7 bands): from 2 s (64 irreducible k-points) to 4 s (481 irreducible k-points) on 4 vCPUs (AMD EPYC), summing to 8 s.", "Together these used 85 vCPU-minutes."]}}